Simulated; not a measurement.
{"formula": "RbCuWS4", "space_group": "P2_1/m", "property": "effective masses", "method": {"name": "r²SCAN+rVV10 without spin–orbit coupling or phonons, as the bare bands' conductivity masses, averaged over each edge's carriers at 300 K", "program": "The DFT code and BoltzTraP2 26.3.1", "known_error": "In our tests against HSE06 with spin–orbit coupling, r²SCAN's mean masses were 8% off for the electrons of 12 semiconductors and 13% off for the holes of nine, which were mostly too light."}, "notes": ["A carrier's mass is the harmonic mean over directions.", "The distance to the next band is the least at one k-point, among the states within 0.1 eV of the edge.", "Spin–orbit coupling on its heavy atoms can change the masses markedly.", "Coordinates of k are in the reciprocal axes of the conventional cell.", "The remaining notes are on the crystal's structure and ground state.", "r²SCAN+rVV10 puts Cu's and Ag's filled d levels too high, so such a compound's gap is typically 0.6 to 1.1 eV too narrow, and can close."], "caution": "The crystal's structure or ground state is in some doubt; see the notes after the results.", "values": {"electron_mass_mₑ": 1.7, "electron_masses_by_direction_mₑ": {"at 20° from a": 1.2, "at 4° from [101]": 1.5, "along b": 4.8}, "electron_density_of_states_mass_mₑ": 2.1, "effective_density_of_conduction_states_at_300_K_per_cm3": 7.5e+19, "conduction_bottom_at": "Γ", "distance_to_the_next_conduction_band_eV": 0.14, "hole_mass_mₑ": 1.5, "hole_masses_by_direction_mₑ": {"along b": 0.93, "along a": 1.5, "normal to the ab plane": 3.9}, "hole_density_of_states_mass_mₑ": 1.7, "effective_density_of_valence_states_at_300_K_per_cm3": 5.5e+19, "valence_top_at": "zone-boundary point k = (0.5, 0, 0)", "distance_to_the_next_valence_band_eV": 0.06}, "structure": {"cell": {"a": 5.433, "b": 7.203, "c": 9.466, "beta": 106.58}, "sites": [["Rb", "2e", 0.1956, 0.25, 0.3611], ["Cu", "2e", 0.6466, 0.25, 0.7916], ["W", "2e", 0.1469, 0.25, 0.7905], ["S", "2e", 0.8072, 0.25, 0.5898], ["S", "2e", 1.0076, 0.25, 0.986], ["S", "4f", 0.3832, 0.0005, 0.7923]], "relaxed_in": "r²SCAN+rVV10", "starting_structure": "a calculated one from the Alexandria database"}, "ground_state": {"method": "r²SCAN+rVV10", "program": "dft", "energy_above_hull_meV_per_atom": 31, "magnetic_order": "none"}, "notes_on_the_results": {"notes": ["The remaining notes are on the crystal's structure and ground state.", "The crystal lies 31 meV per atom above another structure of this formula, one from our own calculations in space group I-4."]}, "run_times": {"this_property": ["r²SCAN+rVV10 single point with band energies, 5 runs (14 atoms, 36 k-points): from 6 s (bands at 55 k-points) to 42 s (bands at 320 k-points) on 16 vCPUs, summing to 99 s.", "BoltzTraP2, band interpolation and Boltzmann transport (14 atoms, 8 bands, 571 irreducible k-points): 8 s on 4 vCPUs (AMD EPYC).", "Together these used 27 vCPU-minutes."]}}